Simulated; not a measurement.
{"formula": "Ag2Cr3NbS8", "space_group": "P2/m", "property": "altermagnetism and spin splitting", "method": {"name": "r²SCAN", "program": "dft", "known_error": "Its classing of a given order agreed with a second analysis for all 137 antiferromagnets in our tests, so it is as sure as the calculated order and structure."}, "notes": ["The remaining notes are on the crystal's structure and ground state.", "r²SCAN can choose the wrong magnetic order, or give one to a crystal that really has none."], "caution": "The crystal's structure or ground state is in some doubt; see the notes after the results.", "structure": {"cell": {"a": 6.003, "b": 6.951, "c": 6.559, "beta": 96.86}, "sites": [["Ag", "1a", 0, 0, 0], ["Ag", "1b", 0, 0.5, 0], ["Cr", "1c", 0, 0, 0.5], ["Cr", "2l", 0.5, 0.2507, 0.5], ["Nb", "1f", 0, 0.5, 0.5], ["S", "2m", 0.3091, 0, 0.3019], ["S", "2n", 0.3152, 0.5, 0.2878], ["S", "4o", 0.1974, 0.2456, 0.7144]], "relaxed_in": "r²SCAN", "starting_structure": "a calculated one from the Materials Project"}, "values": {"is_altermagnet": false, "largest_spin_moment_within_a_sphere_μB": 2.7}, "ground_state": {"method": "r²SCAN", "program": "dft", "energy_above_hull_meV_per_atom": 38, "magnetic_order": "antiferromagnetic"}, "notes_on_the_results": {"notes": ["In the calculated order, spins are opposed in all of the Cr2–Cr2 pairs at 3.47 Å and in none of the Cr1–Cr2 pairs at 3.47 Å. An element's sites are numbered as they come in the structure. The real crystal's pattern can be another.", "It isn't an altermagnet, since a translation takes one spin's atoms to the other's, which makes the two spins' bands the same at every k-point. None of the orders that were searched is one.", "The remaining notes are on the crystal's structure and ground state.", "Another structure of this formula, one from the Materials Project in space group C2, lies 27 meV per atom below the crystal.", "Without a U, the gap in r²SCAN of a compound with moments on an open d shell can be several times too narrow."]}}